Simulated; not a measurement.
{"formula": "Co2Pd9Au", "space_group": "P4/mmm", "property": "Mössbauer parameters", "of": {"nucleus": "197Au"}, "method": {"name": "r²SCAN", "program": "dft", "known_error": "Those of linear gold(I) were 11 to 38% too small, and those of square-planar gold(III) up to 1.9 mm/s off, most of all where the measured one is near zero. These runs use the DFT code's usual PAW data, as the ground state did."}, "notes": ["The hyperfine field rests on the calculated magnetic order, leaves out its orbital and dipolar parts, which can be as large, and isn't given as a value. It has hardly been tested at this nucleus, and may be several times off.", "Spin–orbit coupling is left out, which can move the gradients at and beside Au. In our tests it moved some heavy elements' by next to nothing, and Bi's in Bi₂Se₃ by over half.", "The gradients are those of the magnetic state, whose order, uneven filling of the orbitals or slight distortion can give a site a gradient or an asymmetry that the structure's symmetry forbids.", "The remaining notes are on the crystal's structure and ground state.", "r²SCAN puts the magnetic metals Cr, Fe and Co too low in energy beside many of their compounds, so one that has been made can seem unstable, most of all where that element is among its competing phases.", "r²SCAN can give a metal moments that are too large, or that the real one lacks, and can choose the wrong order."], "values": {"sites": {"Au": {"isomer_shift_mm_per_s": null, "quadrupole_splitting_mm_per_s": 0.23, "Vzz_1e21_V_per_m2": 2.21, "asymmetry": 0, "Vzz_axis": "along c", "contact_hyperfine_field_T": null}}}, "structure": {"cell": {"a": 3.869, "c": 11.784}, "sites": [["Co", "2g", 0, 0, 0.3333], ["Pd", "1c", 0.5, 0.5, 0], ["Pd", "2e", 0, 0.5, 0.5], ["Pd", "2h", 0.5, 0.5, 0.3389], ["Pd", "4i", 0, 0.5, 0.1766], ["Au", "1a", 0, 0, 0]], "relaxed_in": "r²SCAN", "starting_structure": "a calculated one from the Alexandria database"}, "ground_state": {"method": "r²SCAN", "program": "dft", "energy_above_hull_meV_per_atom": 19, "magnetic_order": "ferromagnetic"}, "notes_on_the_results": {"notes": ["The parameters are for atoms at rest. Velocities are for the γ ray of 77.3 keV. The splitting has the sign of eQVzz, for the ground level's tabulated quadrupole moment Q of +547 mb (Stone, IAEA, INDC(NDS)-0833, 2021).", "At Au the isomer shift comes out as +1.54 mm/s.", "At Au, a coarser mesh of k-points changes the quadrupole splitting by 0.03 mm/s.", "At Au the calculation gives a contact hyperfine field of −78.7 T, counted as positive along the crystal's net spin moment.", "By Löwdin's projections in the DFT code, Au's d orbitals hold 9.71 electrons, and dxy + dx²−y² − (dxz + dyz)/2 − dz² is −0.01, with z along the axis of Vzz. These counts move charge from anions to cations, so they compare only between sites with like neighbours, and to about 0.03 electron. A positive imbalance makes Vzz more positive, but uneven p orbitals, which aren't counted, often outweigh it.", "The isomer shift is against a source in Pt, from the density at the nucleus by a straight line that is fitted to the measured shifts of 12 sites. It misses those by nearly a fifth of their range, so the shift isn't given as a value."]}, "run_times": {"this_property": ["r²SCAN single point with electric field gradients (12 atoms, 1,152 k-points, spin-polarised): 54 s on 16 vCPUs (Intel Xeon).", "r²SCAN single point with electric field gradients on a coarser k-mesh as a check (12 atoms, 486 k-points, spin-polarised): 70 s on 4 vCPUs (Intel Xeon).", "r²SCAN single point (12 atoms, 486 k-points, spin-polarised): 32 s on 16 vCPUs (AMD EPYC).", "Together these used 28 vCPU-minutes."]}}